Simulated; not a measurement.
{"formula": "NaBH4", "space_group": "P4_2/nmc", "property": "the elastic constants, and the bulk, shear and Young's moduli", "method": {"name": "small strains, starting from the crystal as relaxed in revPBE+D3", "program": "our DFT code", "run_in": "revPBE+D3", "as_run": ["Our DFT code strained the relaxed crystal, in revPBE+D3."], "by_quantity": ["elastic constant C₁₁, elastic constant C₁₂, elastic constant C₁₃, elastic constant C₃₃, elastic constant C₄₄, elastic constant C₆₆: revPBE+D3; in the model cell's axes, which needn't be the real crystal's"], "in_general": "The cell is strained slightly along each independent direction, its atoms are relaxed, and the elastic constants are read from the stresses, in the ground state's own method and magnetic order. The moduli are Hill's means for a dense polycrystal at 0 K. They say how a perfect crystal gives at first, and nothing of when it yields or breaks. Our DFT code, VASP or ABINIT gives the forces and stresses, and our own scripts fit the constants to them. Outside our DFT code they also relax the atoms, and they correct VASP's stress for its cutoff.", "caveats": ["At room temperature it is cubic, with its BH₄ ions oriented at random. This is the ordered tetragonal form that it takes when cold."]}, "notes": ["Our DFT code strained the relaxed crystal, in revPBE+D3."], "values": {"bulk_modulus_in_GPa": 23, "shear_modulus_in_GPa": 14, "Young's_modulus_in_GPa": 34}, "structure": {"origin_choice": 2, "cell": {"a": 4.226, "c": 5.761}, "sites": [["Na", "2a", 0.75, 0.25, 0.75], ["B", "2b", 0.75, 0.25, 0.25], ["H", "8g", 0.25, 0.5134, 0.6285]], "relaxed_in": "revPBE+D3", "starting_structure": "a calculated one from the Materials Project"}, "notes_on_the_results": {"notes": ["Elastic constants in GPa (atoms relaxed under strains of about 1%, x along a and y in the plane of a and b): C₁₁ = 47.0, C₁₂ = 9.7, C₁₃ = 9.3, C₃₃ = 52.4, C₄₄ = 9.4, C₆₆ = 13.2.", "A polycrystal, by Hill's mean: bulk modulus 22.5 GPa, shear modulus 13.5 GPa, Young's modulus 33.8 GPa, Poisson's ratio 0.25."]}, "run_times": {"this_calculation": ["Our DFT code, revPBE+D3 relaxation in a fixed cell for the elastic constants, 2 runs (12 atoms, 245 k-points, 5 steps): 5 to 7 s each on 16 vCPUs.", "Our DFT code, revPBE+D3 relaxation in a fixed cell for the elastic constants, 3 runs (12 atoms, 245 k-points): from 4 s (1 step) to 6 s (3 steps) on 4 vCPUs (AMD EPYC), summing to 16 s.", "Together these used 4.3 vCPU-minutes."]}}